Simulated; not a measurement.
{"formula": "RhGaSb", "space_group": "F-43m", "property": "plasma frequency and Fermi velocity", "method": {"name": "r²SCAN", "program": "The DFT code and BoltzTraP2 26.3.1", "known_error": "In our tests on 28 metals, its plasma frequencies missed the measured ones by 13% in the median and were mostly too high, most of all in the magnets Fe and FeSn, at 1.7 and 2.6 times the measured."}, "notes": ["BoltzTraP2 interpolated the bands from 120 irreducible k-points. The sums over the Fermi surface are at 300 K, without spin–orbit coupling. The plasma frequency is Drude's, unscreened. All electrons are taken to have one mean free path λ, which isn't calculated. Correlations that make electrons heavier are left out."], "structure": {"cell": {"a": 6.127}, "sites": [["Rh", "4a", 0, 0, 0], ["Ga", "4c", 0.25, 0.25, 0.25], ["Sb", "4d", 0.75, 0.75, 0.75]], "relaxed_in": "r²SCAN", "starting_structure": "a calculated one from the Open Quantum Materials Database"}, "values": {"plasma_frequency_eV": 6.2, "rms_fermi_velocity_1e5_m_per_s": 8.64, "resistivity_times_mean_free_path_1e-16_ohm_m2": 11.6}, "ground_state": {"method": "r²SCAN", "program": "dft", "energy_above_hull_meV_per_atom": 118, "magnetic_order": "none"}, "notes_on_the_results": {"notes": ["On their own k-mesh, these sums have 0.38 states per eV and atom at the Fermi level."]}, "run_times": {"this_property": ["r²SCAN single point with band energies, 3 runs (3 atoms, 9×9×9 k-mesh): from 6 s (bands at 56 k-points) to 12 s (bands at 320 k-points) on 4 vCPUs (AMD EPYC), summing to 26 s.", "BoltzTraP2, band interpolation and Boltzmann transport, 2 runs (3 atoms, 4 bands): 8 s (56 irreducible k-points) and 8 s (120 irreducible k-points) on 4 vCPUs (Intel Xeon).", "Together these used 2.8 vCPU-minutes."]}}